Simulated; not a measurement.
{"formula": "Sc3CuIn2", "space_group": "P4/mmm", "property": "a calculation that gave no result", "of": {"calculation": "magnetocrystalline anisotropy", "settings": {"functional": "r2SCAN", "self-consistent": false}}, "method": {"name": "magnetocrystalline anisotropy, for the crystal as relaxed in r²SCAN", "program": "dft"}, "notes": ["The remaining notes are on the crystal's structure and ground state.", "r²SCAN can give a metal moments that are too large, or that the real one lacks, and can choose the wrong order."], "structure": {"cell": {"a": 3.292, "c": 11.38}, "sites": [["Sc", "1a", 0, 0, 0], ["Sc", "2g", 0, 0, 0.363], ["Cu", "1d", 0.5, 0.5, 0.5], ["In", "2h", 0.5, 0.5, 0.1822]], "relaxed_in": "r²SCAN", "starting_structure": "a calculated one from the Alexandria database"}, "ground_state": {"method": "r²SCAN", "program": "dft", "energy_above_hull_meV_per_atom": 22, "magnetic_order": "antiferromagnetic"}, "notes_on_the_results": {"notes": ["The anisotropy is not settled, since the spins' response to spin–orbit coupling could not be solved."]}, "run_times": {"this_calculation": ["r²SCAN single point with force-theorem magnetic anisotropy, stopped by an error (12 atoms, 162 k-points, spin-polarised): 44 s on 16 vCPUs (AMD EPYC)."]}}